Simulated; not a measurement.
{"formula": "ZnGa2Se4", "space_group": "I-4", "property": "point defect", "of": {"defect": "Si on Ga's site", "site": ["Ga", "2c", 0, 0.5, 0.25]}, "method": {"name": "DD-RSH-CAM supercell at one k-point, with the atoms held where r²SCAN left them after a search in PBEsol, and corrected for its size", "program": "VASP 6.6.1, with our DFT code for the band gap and the permittivities, and pydefect 0.10.1 for the correction", "known_error": "Seventeen donors' levels were 0.19 eV from measured ones on average, but the six deeper than 0.1 eV were 0.4 off and the worst 1.7."}, "notes": ["Charges from +1 to −1 were calculated, in a supercell of 56 atoms whose images lie 11.1 Å apart. There, at one mean-value k-point, away from Γ, VASP relaxed nine defect structures with PBEsol, and then, with r²SCAN, the best at each charge that the defect held. A relaxation stops, often at its first step in the second functional, once it is predicted to gain under 4 meV more in the first or 8 meV in the second, and that gain is counted. One that runs out of steps may have up to 50 meV left. The size correction (after Kumagai and Oba) uses a static permittivity of 9.6 to 10.1 by axis. Of two sites it is on the one that is lowest at a charge of +1, by 0.02 eV in PBEsol. Its other charges were started only there, and on another site its levels may differ.", "VASP then ran DD-RSH-CAM on four of the defect's structures and on the perfect cell, with the atoms held. Those are the states that were stable in r²SCAN or might become so, and the hybrid hasn't tested any other charge. The valence-band top is the perfect cell's highest level, moved by r²SCAN's step from its k-point to the true top, and the gap of 3.0 eV is DD-RSH-CAM's by our DFT code. DD-RSH-CAM's share of exact exchange falls from 100% at short range to 15% at long range, which is the inverse of the crystal's electronic permittivity, and is half way between at 0.4 Å.", "Only the nearest neighbours are listed, so longer bonds may be left out.", "The remaining notes are on the crystal's structure and ground state.", "The gap in r²SCAN is typically 20 to 30% too narrow, by our tests."], "caution": "Some of these results are doubtful; see the notes after them.", "values": {"host_band_gap_eV": 2.99, "stable_charges": [1, -1], "further_charges_may_be_stable": true, "transition_levels": [{"charges": "+1/-1", "above_valence_band_eV": 2.85, "below_conduction_band_eV": 0.13}]}, "structure": {"cell": {"a": 5.569, "c": 10.929}, "sites": [["Zn", "2a", 0, 0, 0], ["Ga", "2b", 0, 0, 0.5], ["Ga", "2c", 0, 0.5, 0.25], ["Se", "8g", 0.2362, 0.257, 0.6322]], "relaxed_in": "r²SCAN", "starting_structure": "a calculated one from the Materials Project"}, "ground_state": {"method": "r²SCAN", "program": "our DFT code", "energy_above_hull_meV_per_atom": 0, "magnetic_order": "none"}, "notes_on_the_results": {"notes": ["As the Fermi level rises through the gap, the defect's charge goes from +1 to −1. (+1/−1) lies 2.85 eV above the valence-band top and 0.13 eV below the conduction-band bottom. It takes more than one electron at once, but there the charge 0 lies 0.10 eV higher, so near that a negative U isn't shown.", "Counting from the valence-band top, the study from r²SCAN's energies, in HSE06's gap of 2.5 eV, has (+1/0) at 2.40 eV; (0/−1) at 2.51 eV. That puts (+1/0) 0.12 eV and (0/−1) 0.00 eV below HSE06's conduction-band bottom. That study's energy at a charge of 0 isn't plain r²SCAN's, whose self-interaction tends to spread a carrier. The trapped electron's energy is taken from its orbital, as calculated in the same structure without that carrier. Not all of that study's levels are settled.", "At a charge of +1, it has 4 Se at 2.30 Å, where Ga had 4 Se at 2.42 Å. At a charge of −1, it has 4 Se at 2.50 to 2.67 Å, where Ga had 4 Se at 2.42 Å, and lies 0.4 Å off the site."]}, "run_times": {"this_property": ["Our DFT code, r²SCAN DFPT permittivity and Born charges with their ground state (7 atoms, 5×5×5 k-mesh, further k-points of its own for the field's response): 19 s on 16 vCPUs (AMD EPYC).", "Our DFT code, RPA@r²SCAN dielectric matrix at one q-point with its ground state (7 atoms, 4 k-points, 707 empty bands, 150 eV screening cutoff): 15 s on 16 vCPUs (AMD EPYC).", "Our DFT code, DD-RSH-CAM single point (7 atoms, 4×4×4 k-mesh): 31 s on 16 vCPUs (AMD EPYC).", "Our DFT code, DD-RSH-CAM's screened stand-in single point with band energies (7 atoms, 4×4×4 k-mesh, bands at 2 k-points): 49 s on 16 vCPUs (AMD EPYC).", "Our DFT code, r²SCAN single point (7 atoms, 4×4×4 k-mesh): 7 s on 4 vCPUs (AMD EPYC).", "Our DFT code, HSE06 single point with band energies (7 atoms, 4×4×4 k-mesh, bands at 2 k-points): 37 s on 16 vCPUs (AMD EPYC).", "Our DFT code, r²SCAN single point with band energies (7 atoms, 128 k-points, bands at 4 k-points): 13 s on 4 vCPUs (AMD EPYC).", "Our DFT code, r²SCAN DFPT Γ-point phonons, permittivity and Born charges with their ground state (7 atoms, 5×5×5 k-mesh, further k-points of its own for the field's response): 41 s on 16 vCPUs (AMD EPYC).", "pydefect, finite-size charge corrections, 13 runs: 2 to 4 s each on 4 vCPUs (AMD EPYC), summing to 31 s.", "Its runs, timed or not, include those on the perfect crystal, and the semilocal search for the defect's structures."]}}